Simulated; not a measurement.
{"formula": "AgMg2WO6", "space_group": "P2_1/c", "property": "altermagnetism and spin splitting", "method": {"name": "r²SCAN", "program": "dft", "known_error": "Its classing of a given order agreed with a second analysis for all 137 antiferromagnets in our tests, so it is as sure as the calculated order and structure."}, "notes": ["In the calculated order, spins are opposed in all of the Ag–Ag pairs at 5.13 Å and in none at 5.31 Å. The real crystal's pattern can be another.", "The values leave out spin–orbit coupling.", "The remaining notes are on the crystal's structure and ground state.", "r²SCAN can choose the wrong magnetic order, or give one to a crystal that really has none."], "caution": "The crystal's structure or ground state is in some doubt; see the notes after the results.", "values": {"is_altermagnet": false, "largest_spin_moment_within_a_sphere_μB": 0.37, "best_other_order_less_best_altermagnet_meV_per_magnetic_atom": -26}, "structure": {"cell": {"a": 5.133, "b": 5.313, "c": 9.688, "beta": 121.1}, "sites": [["Ag", "2a", 0, 0, 0], ["Mg", "4e", 0.2109, 0.0276, 0.713], ["W", "2d", 0.5, 0, 0.5], ["O", "4e", 0.1547, 0.1683, 0.4744], ["O", "4e", 0.2132, 0.729, 0.3731], ["O", "4e", 0.4516, 0.1505, 0.3093]], "relaxed_in": "r²SCAN", "starting_structure": "a calculated one from the Materials Project"}, "ground_state": {"method": "r²SCAN", "program": "dft", "energy_above_hull_meV_per_atom": 111, "magnetic_order": "antiferromagnetic"}, "notes_on_the_results": {"notes": ["It isn't an altermagnet, since a translation takes one spin's atoms to the other's, which makes the two spins' bands the same at every k-point. Of the orders that were searched, the best altermagnet lies 26 meV per Ag higher. That compares the best order of each sort on the structure and k-points of the search's rougher runs, and so leaves out what each gains by relaxing.", "The remaining notes are on the crystal's structure and ground state.", "Another structure of this formula, one from the Materials Project in space group P1, lies 14 meV per atom below the crystal.", "Without a U, the gap in r²SCAN of a compound with moments on an open d shell can be several times too narrow."]}}